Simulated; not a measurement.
{"formula": "Ba2Pd3In", "space_group": "R-3m", "property": "Bader charges", "method": {"name": "r²SCAN, with Bader's analysis of the density", "program": "our DFT code", "known_error": "In our tests on over 100 crystals, our DFT code's and VASP's mean charges of an element differed by 0.01 e in the median, and by about 0.3 e at most, in perchlorates, where our DFT code's match a calculation with all the electrons."}, "notes": ["A Bader charge is not an oxidation state: in a salt it's usually smaller, and in an alloy it also counts how the atoms share the space.", "Our own script averages the atoms' charges, and gives any maximum of the density on a bond between two like atoms of a non-metal or metalloid to those atoms.", "Electrons between the atoms, as in an electride, count as an atom's unless the density has a maximum there."], "structure": {"cell": {"a": 6.078, "c": 13.321}, "sites": [["Ba", "6c", 0, 0, 0.3718], ["Pd", "9d", 0.5, 0, 0.5], ["In", "3a", 0, 0, 0]], "relaxed_in": "r²SCAN", "starting_structure": "a calculated one from the Alexandria database"}, "values": {"mean_charges_e": {"Ba": 1.13, "Pd": -0.75, "In": -0.02}, "mean_basin_volumes_Å3": {"Ba": 24.7, "Pd": 23.5, "In": 22.2}}, "ground_state": {"method": "r²SCAN", "program": "our DFT code", "energy_above_hull_meV_per_atom": 75, "magnetic_order": "none"}, "run_times": {"this_property": ["Our DFT code, r²SCAN single point with Bader charges (6 atoms, 676 k-points): 17 s on 4 vCPUs (AMD EPYC)."]}}